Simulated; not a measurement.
{"formula": "Ca4PdAu", "space_group": "P4/mmm", "property": "Mössbauer parameters", "of": {"nucleus": "197Au"}, "method": {"name": "r²SCAN", "program": "dft", "known_error": "Those of linear gold(I) were 11 to 38% too small, and those of square-planar gold(III) up to 1.9 mm/s off, most of all where the measured one is near zero."}, "notes": ["Spin–orbit coupling is left out, which can move the gradients at and beside Au. In our tests it moved some heavy elements' by next to nothing, and Bi's in Bi₂Se₃ by over half.", "The line was fitted to shifts from −1.47 to +2.45 mm/s, so one outside that range may be further off."], "caution": "The crystal's structure or ground state is in some doubt; see the notes after the results.", "values": {"sites": {"Au": {"isomer_shift_mm_per_s": null, "quadrupole_splitting_mm_per_s": -0.36, "Vzz_1e21_V_per_m2": -3.37, "asymmetry": 0, "Vzz_axis": "along c"}}}, "structure": {"cell": {"a": 5.021, "c": 7.122}, "sites": [["Ca", "4i", 0, 0.5, 0.2464], ["Pd", "1a", 0, 0, 0], ["Au", "1d", 0.5, 0.5, 0.5]], "relaxed_in": "r²SCAN", "starting_structure": "a calculated one from the Alexandria database"}, "ground_state": {"method": "r²SCAN", "program": "dft", "energy_above_hull_meV_per_atom": 55, "magnetic_order": "none"}, "notes_on_the_results": {"notes": ["The parameters are for atoms at rest. Velocities are for the γ ray of 77.3 keV. The splitting has the sign of eQVzz, for the ground level's tabulated quadrupole moment Q of +547 mb (Stone, IAEA, INDC(NDS)-0833, 2021).", "At Au the isomer shift comes out as +7.42 mm/s.", "By Löwdin's projections in the DFT code, Au's d orbitals hold 9.68 electrons, and dxy + dx²−y² − (dxz + dyz)/2 − dz² is 0.00, with z along the axis of Vzz. These counts move charge from anions to cations, so they compare only between sites with like neighbours, and to about 0.03 electron. A positive imbalance makes Vzz more positive, but uneven p orbitals, which aren't counted, often outweigh it.", "The isomer shift is against a source in Pt, from the density at the nucleus by a straight line that is fitted to the measured shifts of 12 sites. It misses those by nearly a fifth of their range, so the shift isn't given as a value.", "The remaining notes are on the crystal's structure and ground state.", "Another structure of this formula, one from Alexandria in space group C2/c, lies 37 meV per atom below the crystal."]}, "run_times": {"this_property": ["r²SCAN single point with electric field gradients (6 atoms, 2,048 k-points): 2.1 min on 4 vCPUs (Intel Xeon).", "r²SCAN single point with electric field gradients on a coarser k-mesh as a check (6 atoms, 972 k-points): 15 s on 4 vCPUs (Intel Xeon).", "r²SCAN single point (6 atoms, 490 k-points): 21 s on 4 vCPUs (Intel Xeon).", "Together these used 11 vCPU-minutes."]}}